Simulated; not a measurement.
{"formula": "V6O5F19", "space_group": "P1", "property": "relaxed structure and formation energy", "method": {"name": "r²SCAN+U+rVV10 (U = 1 eV on V)", "program": "dft", "known_error": "On oxides and halides with a U in our tests, it missed measured formation enthalpies by 0.03 eV per atom and volumes by 2% on average; but in 131 F-rich crystals, r²SCAN+rVV10, mostly without a U, made every volume smaller than the measured one, by 6% on average. Its competing phases and elements may have used any of our builds. Put on one zero, their energies agreed within 0.13 meV per atom in nine of ten, but about one magnetic run in fifty ended in another state."}, "notes": ["The energies of the metals with a U, and of O₂, F₂ and Cl₂, each have a shift that is fitted to measured formation enthalpies.", "In our tests on fluorides of Cr and Co, the method favoured the metal's higher valence by about 0.2 eV per metal atom, which bears on the energy above the hull.", "A label such as V1 counts that element's sites, in the structure's order.", "The formation energy is relative to V's fitted energy, O₂'s fitted energy and F₂'s fitted energy.", "Its gap is called direct or indirect in the zone of the magnetic cell, which is twice as large as the crystal's primitive cell and folds its bands.", "In our tests on five chlorides and bromides, the gap in r²SCAN with a U was up to 1.5 eV too narrow. We have tested no fluoride, whose gap may be several eV too narrow.", "r²SCAN+U+rVV10 can choose the wrong magnetic order, or give one to a crystal that really has none.", "A U can give moments to a compound with one d electron that really has none, as it does the metal SrVO₃, and VO₂, whose ions really pair."], "caution": "Some of these results are doubtful; see the notes after them.", "values": {"formation_energy_eV_per_atom": -2.728, "energy_above_hull_meV_per_atom": 19, "band_gap_eV": 1.74, "gap_is_direct": true, "least_direct_gap_eV": 1.74, "density_g_per_cm3": 3.46, "volume_Å3_per_atom": 11.94, "magnetic_order": "antiferromagnetic", "kind_of_order_is_decided_in_this_method": true, "net_moment_μB_per_formula_unit": 0.0, "dimensions_of_bonding": 2, "is_polar": true, "nearest_neighbours_Å": {"V–O": 1.57, "V–F": 1.73}, "neighbours": {"V1": "1 O at 1.59 Å and 5 F (2 at 1.74, 2 at 1.89 and 1 at 2.43 Å)", "V2 and V5": "2 O (1 at 1.59 to 1.60 and 1 at 2.04 to 2.15 Å) and 4 F (3 at 1.74 to 1.77 and 1 at 2.27 to 2.53 Å)", "V3 and V6": "2 O (1 at 1.57 and 1 at 2.42 Å) and 4 F at 1.74 to 1.97 Å [VO₂F₄ octahedron, uneven bonds, angles 76 to 104°]", "V4": "5 F (2 at 1.73, 1 at 1.78 and 2 at 1.94 Å) and 1 O at 2.17 Å [VF₅O octahedron, uneven bonds, angles 81 to 99°]", "O1, O2 and O4": "2 V (1 at 1.57 to 1.59 and 1 at 2.17 to 2.42 Å) (178 to 179° apart)", "O3 and O5": "2 V (1 at 1.59 to 1.60 and 1 at 2.04 to 2.15 Å) (172 to 176° apart)", "F1, F2, F3, F7, F8, F9, F10, F11, F12, F17, F18 and F19": "1 V at 1.73 to 1.74 Å", "F4, F14 and F16": "2 V (1 at 1.75 to 1.78 and 1 at 2.27 to 2.53 Å) (161 to 180° apart)", "F5, F6, F13 and F15": "2 V at 1.89 to 1.97 Å (162 to 169° apart)"}, "shortest_distances_of_other_pairs_Å": {"V–V": 3.63}, "lowest_mixture_of_other_formulas": [{"formula": "VOF3", "space_group": "P2_1/c", "share_of_atoms": 0.833, "formation_energy_eV_per_atom": -2.7, "structure_is_from": "our own calculations"}, {"formula": "VF4", "space_group": "P2_1/c", "share_of_atoms": 0.167, "formation_energy_eV_per_atom": -2.982}], "energy_above_that_mixture_meV_per_atom": 19}, "structure": {"cell": {"a": 5.506, "b": 5.506, "c": 12.141, "alpha": 76.95, "beta": 89.47, "gamma": 87.35}, "sites": [["V", "1a", 0, 0, 0], ["V", "1a", 0.0166, 0.2584, 0.3338], ["V", "1a", 0.3981, 0.0502, 0.6669], ["V", "1a", 0.4716, 0.4715, -0.0002], ["V", "1a", 0.5243, 0.8125, 0.3336], ["V", "1a", 0.898, 0.55, 0.6671], ["O", "1a", 0.1981, 0.8573, 0.6666], ["O", "1a", 0.1984, 0.2002, 1.0004], ["O", "1a", 0.2265, 0.0462, 0.3336], ["O", "1a", 0.6981, 0.3568, 0.6672], ["O", "1a", 0.7251, 1.012, 0.3335], ["F", "1a", -0.0675, 0.2028, 0.4754], ["F", "1a", -0.0551, 0.8704, 0.1416], ["F", "1a", -0.0593, 0.5458, 0.8095], ["F", "1a", 0.1845, 0.5196, 0.3339], ["F", "1a", 0.181, 0.3425, 0.6692], ["F", "1a", 0.2075, 0.7186, 0.9985], ["F", "1a", 0.4458, 0.0389, 0.8096], ["F", "1a", 0.4346, 0.3705, 0.1444], ["F", "1a", 0.441, 0.7102, 0.4745], ["F", "1a", 0.4375, 0.5093, 0.8552], ["F", "1a", 0.4404, 0.8491, 0.1928], ["F", "1a", 0.4394, 0.189, 0.5246], ["F", "1a", 0.6811, 0.8448, 0.6648], ["F", "1a", 0.6963, 0.5318, 0.3339], ["F", "1a", 0.7152, 0.2059, 0.0013], ["F", "1a", 0.6958, 0.6952, -0.0004], ["F", "1a", 0.9459, 0.6808, 0.5245], ["F", "1a", 0.9311, 0.3447, 0.1923], ["F", "1a", 0.9422, 0.0181, 0.8579]], "relaxed_in": "r²SCAN+U+rVV10 (U = 1 eV on V)", "before_relaxation": {"source": "a calculated one from the Materials Project", "space_group": "P1", "cell": {"a": 5.288, "b": 5.428, "c": 13.579, "alpha": 79.41, "beta": 89.45, "gamma": 88}, "sites": [["V", "1a", 0, 0, 0], ["V", "1a", 0.0313, 0.2639, 0.3288], ["V", "1a", 0.401, 0.057, 0.663], ["V", "1a", 0.4783, 0.4672, 0.0036], ["V", "1a", 0.5379, 0.8017, 0.3397], ["V", "1a", 0.9097, 0.5458, 0.6718], ["O", "1a", 0.1724, 0.8902, 0.6424], ["O", "1a", 0.1818, 0.2378, 0.9846], ["O", "1a", 0.2679, 0.0778, 0.3104], ["O", "1a", 0.735, 0.3087, 0.6926], ["O", "1a", 0.7678, 0.9802, 0.355], ["F", "1a", 0.0231, 0.2185, 0.4595], ["F", "1a", 0.0261, 0.8756, 0.1275], ["F", "1a", 0.0274, 0.56, 0.7907], ["F", "1a", 0.176, 0.5578, 0.3131], ["F", "1a", 0.2171, 0.3804, 0.6417], ["F", "1a", 0.2522, 0.7591, 0.9763], ["F", "1a", 0.3719, 0.063, 0.791], ["F", "1a", 0.3751, 0.4062, 0.1275], ["F", "1a", 0.3799, 0.7407, 0.4551], ["F", "1a", 0.5218, 0.4815, 0.8754], ["F", "1a", 0.527, 0.8213, 0.2101], ["F", "1a", 0.5336, 0.1556, 0.5444], ["F", "1a", 0.6564, 0.7997, 0.6933], ["F", "1a", 0.6855, 0.4942, 0.3595], ["F", "1a", 0.6938, 0.1643, 0.0297], ["F", "1a", 0.7457, 0.6548, 0.0211], ["F", "1a", 0.8687, 0.6616, 0.5439], ["F", "1a", 0.8763, 0.3237, 0.2131], ["F", "1a", 0.8814, 0.0028, 0.8803]]}}, "notes_on_the_results": {"notes": ["DFT reaches this structure both by itself and after a learned potential has taken the relaxation's first steps. No distortion of lower symmetry was looked for, except any that an order of spins or orbitals brings, so the crystal may be unstable against one.", "The hull is built from a list of measured and predicted phases of these elements, in the same method. Most of those were relaxed by a learned potential and then loosely by DFT, which in a few left the potential's cell as it was. Where a further search of such a phase's structure and magnetic order ended lower and lowers the hull, that result counts.", "The crystal's relaxation moved far from the starting structure.", "Through their 1 O and 5 F, V1 and V4 each share corners with 4 V (V–O/F–V 168 to 180°). Through their 2 O and 4 F, V2, V3, V5 and V6 each share corners with 4 V (V–O/F–V 161 to 178°).", "The strongest bonds, judged by their lengths, form layers, and the shortest contact between those is F–F at 2.77 Å.", "Another structure of this formula, one from the Materials Project in space group P1 too, is level with the crystal, and its volume is about 2% larger.", "Occupations of the d shells' natural orbitals, out of 1 for each spin, with U = 1 eV on V: V1, majority 0.36, 0.34, 0.33, 0.28, 0.21 and minority 0.36, 0.33, 0.30, 0.29, 0.21; V2, 0.35, 0.33, 0.31, 0.29, 0.23 in both spins; V3, 0.38, 0.34, 0.31, 0.28, 0.21 in both spins; V4, majority 0.97, 0.32, 0.24, 0.22, 0.21 and minority 0.28, 0.21, 0.20, 0.18, 0.10. Other sites are left out.", "The electrons with a U may settle in several states, and this is the lowest that a search found in this cell."]}, "run_times": {"relaxation_and_ground_state": ["The learned potential PET-OMat, first guess at the structure, which DFT may not use (30 atoms): 16 s on 4 vCPUs (AMD EPYC).", "r²SCAN+U+rVV10 single point, 27 runs: from 11 s (30 atoms, 24 k-points, light settings) to 3.0 min (60 atoms, 30 k-points, spin-polarised, light settings) on 16 vCPUs (Intel Xeon), summing to 18 min.", "r²SCAN+U+rVV10 search for the lowest filling of the orbitals, 3 runs (spin-polarised, light settings): from 17 s to 55 s (both of those: 30 atoms, 9 k-points) on 16 vCPUs (Intel Xeon), summing to 1.8 min.", "r²SCAN+U+rVV10 relaxation, 9 runs (spin-polarised): from 31 s (30 atoms, 24 k-points, 2 steps) to 4.9 min (60 atoms, 75 k-points, 3 steps) on 16 vCPUs (Intel Xeon), summing to 20 min.", "r²SCAN+U+rVV10 single point with band energies, 2 runs (60 atoms, 75 k-points, spin-polarised): 6.1 min (bands at 70 k-points) and 11 min (bands at 97 k-points) on 16 vCPUs (Intel Xeon).", "Together these used 15 vCPU-hours."]}}